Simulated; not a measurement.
{"formula": "NiCu4Sn", "space_group": "Pmmn", "property": "optical response and colour of a metal", "method": {"name": "r²SCAN", "program": "dft", "known_error": "In our tests on 21 metals, its reflectance near 633 nm missed the measured one by 4 percentage points in the median, but by 19 to 28 in copper, TiN and AuAl₂, and in an earlier test by 38 in VN."}, "notes": ["The spectrum is that of independent particles, without local fields or spin–orbit coupling. The free electrons' damping isn't calculated, but taken as 0.1 eV. The transitions between bands are smeared by 0.1 eV, and their lifetimes, which would smooth peaks and dips, are left out.", "A reflectance is a flat surface's at normal incidence, and the colour is that of its mirror reflection in daylight. They and ε are means over polarisations. The film is free-standing and has that mean ε, and the sunlight is AM1.5G. The sphere is far smaller than the wavelength, and a value for a range is a mean over photon energy.", "r²SCAN puts the filled d bands of Cu too high, so any transitions from them begin too low, in a true metal by some tenths of an eV.", "The lowest plasmon is taken as the first energy at which ε₁ rises through zero with an ε₂ under 2, or under 5 if that zero is sharp. The strongest peak of energy loss can lie far higher. Over 8 eV ε₁ often grazes zero, so the plasmon can be many eV wide, and another zero could have counted. Its energy hasn't been tested against measurement."], "structure": {"origin_choice": 2, "cell": {"a": 3.795, "b": 7.841, "c": 5.186}, "sites": [["Ni", "2a", 0.25, 0.25, 0.1193], ["Cu", "4e", 0.25, 0.5777, 0.1155], ["Cu", "4e", 0.25, 0.5849, 0.6436], ["Sn", "2a", 0.25, 0.25, 0.6205]], "relaxed_in": "r²SCAN", "starting_structure": "a calculated one from the Alexandria database"}, "values": {"unscreened_plasma_energy_of_free_electrons_eV": 6.22, "least_unscreened_plasma_energy_over_polarisations_eV": 5.86, "polarisation_of_plasmon_and_onset": "along c", "lowest_plasmon_eV": 15.19, "interband_onset_eV": null, "reflectance_percent": {"450 nm": 58, "550 nm": 63, "633 nm": 64, "650 nm": 64}, "permittivity_at_633_nm": {"ε1": -9.5, "ε2": 17}, "interband_ε2": {"0.5 eV": 79, "0.75 eV": 35, "1 eV": 21, "1.25 eV": 17, "1.5 eV": 17, "2 eV": 16, "3 eV": 8.7, "5 eV": 8.0}, "plasmonic_quality_−ε1/ε2_at_633_nm": 0.55, "colour_CIELAB": {"L*": 83, "a*": 0, "b*": 4, "C*": 4}, "sunlight_absorbed_by_an_opaque_piece_percent": 30, "daylight_through_a_10_nm_film_percent": 27, "width_of_hyperbolic_range_eV": 0.0, "absorption_of_a_small_sphere_in_water_um2_per_um3": {"400 to 700 nm": 21, "700 to 1350 nm": 4.7}, "mean_interband_ε2_from_800_to_2500_nm": 28}, "ground_state": {"method": "r²SCAN", "program": "dft", "energy_above_hull_meV_per_atom": 107, "magnetic_order": "none"}, "notes_on_the_results": {"notes": ["The free electrons' plasma energy is 6.22 eV (6.1 along a, 5.9 along b and 6.7 along c). The plasmon is given for light polarised along c, where the crystal conducts best. With the transitions between bands, the lowest plasmon lies at 15.19 eV, where that polarisation's ε₁ rises through zero and ε₂, with the free electrons' part, is 1.2.", "Up to 8 eV, the mean ε₂ of the transitions between bands has a local peak of 8.2 at 4.8 eV. For light polarised along c, the ε₂ of the transitions between bands is already over 1 at 0.3 eV, the lowest energy that is looked at, so no onset is given. A clear window, in which it stays under 1 just above the plasmon, is looked for only where the plasmon lies under 5 eV.", "At 633 nm, depending on the polarisation, it reflects 63% along a, 61% along b and 69% along c, a contrast of 8 points.", "The absorption of a small sphere of it in water has no strong, clear peak between 0.5 and 5 eV, but rises to 62 μm² per μm³ by 5 eV. The sphere's plasmon needs ε₁ near −3.5 and a small ε₂.", "From 4.04 eV to 4.87 eV, ε₁ is negative for one polarisation and positive for another. But to count as hyperbolic it has to be larger in size than ε₂ in both, and no such range is 0.05 eV wide. Within that stretch it comes nearest at 4.32 eV, where ε is 1.4 + 6.6i along a, −1.4 + 6.5i along b and −0.65 + 7.2i along c."]}, "run_times": {"this_property": ["r²SCAN single point with independent-particle optics (12 atoms, 384 k-points, 192-point k-mesh for the optics, 171 bands, k·p interpolation between the k-points): 6.0 min on 4 vCPUs (Intel Xeon)."]}}